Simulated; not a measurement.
{"formula": "La3YO6", "space_group": "R-3", "property": "lattice thermal conductivity", "of": {"temperature_K": 600}, "method": {"name": "the phonons' Boltzmann equation with three-phonon, four-phonon and isotope scattering, and wave-like tunnelling between branches, on forces from r²SCAN", "program": "The DFT code, phono3py 4.13 and FourPhonon 1.3, with our own scripts for the force constants", "known_error": "In our test of r²SCAN near 300 K on 7 crystals with such strongly damped phonons, it was typically a factor of 1.4 from the measured value, and mostly too low."}, "notes": ["La and Y are ordered here on sites with like surroundings, over which a real sample may mix them at random. The conductivity is the ordered model's. Scattering by disorder is left out, so the disordered alloy's may be several times lower, above all where it mixes unlike masses.", "The conductivity is a mean over directions, for the perfect lattice as it is at 0 K, whether or not that survives to this temperature.", "The force constants were fitted to the forces in 70 randomly displaced supercells, with Born charges found by perturbation theory with r²SCAN.", "The strongest bonds set the cubic forces' share, which says little of a loosely held atom.", "The carriers' medians are weighted by the heat that each mode carries, and that of the free path needn't be the product of the other two. These medians follow whichever modes still carry the heat, so more scattering can raise them.", "Branches are counted from the lowest at each wavevector.", "The phonons' mesh has 375 wavevectors, and a listed mode's share of the heat is that of all its equivalent wavevectors together. The modes nearest Γ also stand for the longer waves that the mesh misses, so their shares, and those of the lowest frequencies, depend on the mesh.", "Tunnelling between branches is in the conductivity, and is left out of the shares of the heat and of the medians. Tunnelling isn't calculated again for any figure in grains, with one isotope or without four-phonon scattering.", "The grains' walls are taken to scatter every phonon.", "Wavevectors q are in the reciprocal axes of the conventional cell.", "The remaining notes are on the crystal's structure and ground state.", "The gap in r²SCAN is typically 20 to 30% too narrow, by our tests."], "caution": "Some of these results are doubtful; see the notes after them.", "structure": {"cell": {"a": 10.145, "c": 11.787}, "sites": [["La", "18f", 0.0384, 0.2661, 0.2089], ["Y", "3a", 0, 0, 0], ["Y", "3b", 0, 0, 0.5], ["O", "18f", 0.0274, 0.1845, 0.8776], ["O", "18f", 0.0303, 0.2121, 0.4056]], "relaxed_in": "r²SCAN", "starting_structure": "a calculated one from the Alexandria database"}, "values": {"conductivity_W_per_m_K": 3.7, "conductivity_by_axis_W_per_m_K": {"a": 3.9, "b": 3.9, "c": 3.3}, "isotopically_pure_conductivity_W_per_m_K": 3.7, "conductivity_in_100_nm_grains_W_per_m_K": 2.6, "lattice_thermal_diffusivity_mm2_per_s": 1.6, "isochoric_heat_capacity_MJ_per_m3_K": 2.27, "heat_carriers": {"median_free_path_nm": 41, "median_speed_km_per_s": 2.6, "median_lifetime_ps": 12, "percent_of_heat_capacity_that_carries_half_the_heat": 0.52}, "frequency_below_which_heat_is_carried_cm-1": {"50%": 48, "90%": 118}, "percent_of_heat_by_frequency_cm-1": {"0 to 20": 10, "20 to 40": 26, "40 to 60": 32, "60 to 80": 13, "80 to 100": 7, "100 to 120": 3, "120 to 140": 3, "140 to 160": 2, "over 160": 5}, "percent_of_heat_by_branch": {"1": 28, "2": 31, "3": 21, "4": 3, "5": 3, "6": 1, "7 to 60": 13}, "modes_that_carry_the_most_heat": [{"branch": 3, "at": "q = (1/5, 0, 0)", "equivalent_wavevectors": 6, "frequency_cm-1": 44, "speed_km_per_s": 5.7, "lifetime_ps": 18, "percent_of_heat": 7.0}, {"branch": 2, "at": "q = (1/5, 0, 0)", "equivalent_wavevectors": 6, "frequency_cm-1": 24, "speed_km_per_s": 3.2, "lifetime_ps": 43, "percent_of_heat": 5.2}, {"branch": 1, "at": "q = (1/5, 0, 0)", "equivalent_wavevectors": 6, "frequency_cm-1": 20, "speed_km_per_s": 2.6, "lifetime_ps": 61, "percent_of_heat": 4.9}, {"branch": 3, "at": "q = (0, 1/5, 1/5)", "equivalent_wavevectors": 6, "frequency_cm-1": 54, "speed_km_per_s": 5.5, "lifetime_ps": 12, "percent_of_heat": 3.6}, {"branch": 2, "at": "q = (1/5, 0, 1/5)", "equivalent_wavevectors": 6, "frequency_cm-1": 29, "speed_km_per_s": 3.0, "lifetime_ps": 36, "percent_of_heat": 3.2}, {"branch": 3, "at": "q = (1/5, 0, 1/5)", "equivalent_wavevectors": 6, "frequency_cm-1": 53, "speed_km_per_s": 5.5, "lifetime_ps": 11, "percent_of_heat": 3.1}, {"branch": 1, "at": "q = (0, 0, 1/5)", "equivalent_wavevectors": 2, "frequency_cm-1": 16, "speed_km_per_s": 2.7, "lifetime_ps": 110, "percent_of_heat": 2.4}, {"branch": 2, "at": "q = (0, 0, 1/5)", "equivalent_wavevectors": 2, "frequency_cm-1": 16, "speed_km_per_s": 2.7, "lifetime_ps": 110, "percent_of_heat": 2.4}], "heat_capacity_weighted_anharmonic_linewidth_percent_of_frequency": 5.0, "cubic_forces_at_classical_thermal_displacements_percent_of_harmonic": 20, "four_phonon_percent_of_heat_carrying_phonons_scattering": 6, "tunnelling_percent_of_conductivity": 15}, "ground_state": {"method": "r²SCAN", "program": "dft", "energy_above_hull_meV_per_atom": 4, "magnetic_order": "none"}, "notes_on_the_results": {"notes": ["The conductivity would be 5% higher without four-phonon scattering, and unchanged in the relaxation-time approximation.", "Our own correction for the longest sound waves, which phono3py's mesh samples poorly, gives 14% of the conductivity.", "At 600 K its phonons are strongly damped. Heat then also shifts their frequencies, which is left out, and can change the value by a third or more.", "A separate calculation of its harmonic spectrum, by frozen waves, found no imaginary mode at its own wavevectors.", "The remaining notes are on the crystal's structure and ground state.", "Learned potentials relaxed some other structures of this formula and put them higher, and DFT didn't calculate them, so one may still be lower."]}, "run_times": {"this_property": ["Drawing of randomly displaced supercells: 3 s on 4 vCPUs (AMD EPYC).", "r²SCAN single point, 58 runs: from 10 s (100 atoms, 2 k-points) to 44 s (100 atoms, 2×2×2 k-mesh) on 16 vCPUs, summing to 18 min.", "r²SCAN single point, 16 runs: from 25 s to 33 s (both of those: 60 atoms, 4 k-points) on 4 vCPUs (AMD EPYC), summing to 7.6 min.", "r²SCAN DFPT permittivity and Born charges with their ground state (20 atoms, 32 k-points, 32-point k-mesh for the density and further k-points of its own for the field's response): 14 s on 16 vCPUs (AMD EPYC).", "phono3py and FourPhonon, phonon Boltzmann transport with three-phonon scattering and randomly sampled four-phonon processes, after a fit of force constants to given forces (20 atoms, 375 three-phonon q-points): 4.9 min on 16 vCPUs (Intel Xeon).", "Together these used 6.8 vCPU-hours."]}}